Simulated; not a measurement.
{"formula": "Sr2Pd3PtSn4", "space_group": "P-4m2", "property": "electric field gradients and quadrupole couplings", "method": {"name": "r²SCAN", "program": "our DFT code", "known_error": "These runs use's own PAW data, which differ from the ground state's."}, "notes": ["The gradients are for atoms at rest. Vzz is the tensor's principal value of largest size. A coupling is the size of eQVzz/h, for the isotope's tabulated quadrupole moment Q (Stone, IAEA, INDC(NDS)-0833, 2021). A site's number counts its element's sites in the structure's order.", "Spin–orbit coupling is left out, which can move the gradients at and beside Pt and Sn. In our tests it moved some heavy elements' by next to nothing, and Bi's in Bi₂Se₃ by over half.", "We haven't compared a gradient at Pt with measurement, so the known error doesn't cover it."], "caution": "Some of these results are doubtful; see the notes after them.", "structure": {"cell": {"a": 4.619, "c": 10.887}, "sites": [["Sr", "2g", 0, 0.5, 0.2445], ["Pd", "1a", 0, 0, 0], ["Pd", "2g", 0, 0.5, 0.6318], ["Pt", "1b", 0.5, 0.5, 0], ["Sn", "1c", 0.5, 0.5, 0.5], ["Sn", "1d", 0, 0, 0.5], ["Sn", "2g", 0, 0.5, 0.8773]], "relaxed_in": "r²SCAN", "starting_structure": "a calculated one from the Alexandria database"}, "values": {"sites": {"Sr": {"Vzz_1e21_V_per_m2": 0.76, "asymmetry": 0.74, "isotope": "87Sr", "quadrupole_coupling_size_MHz": 5.59, "highest_NQR_line_MHz": 0.889}, "Pd1": {"Vzz_1e21_V_per_m2": 3.97, "asymmetry": 0.0, "isotope": "105Pd", "quadrupole_coupling_size_MHz": 63.3, "highest_NQR_line_MHz": 19.0}, "Pd2": {"Vzz_1e21_V_per_m2": -1.8, "asymmetry": 0.05, "isotope": "105Pd", "quadrupole_coupling_size_MHz": 28.8, "highest_NQR_line_MHz": 8.63}, "Pt": {"Vzz_1e21_V_per_m2": 5.78, "asymmetry": 0.0, "Vzz_axis": "along c"}, "Sn1": {"Vzz_1e21_V_per_m2": -14.7, "asymmetry": 0.0}, "Sn2": {"Vzz_1e21_V_per_m2": -14.7, "asymmetry": 0.0}, "Sn3": {"Vzz_1e21_V_per_m2": 2.44, "asymmetry": 0.1}}}, "ground_state": {"method": "r²SCAN", "program": "our DFT code", "energy_above_hull_meV_per_atom": 11, "magnetic_order": "none"}, "notes_on_the_results": {"notes": ["At Pt, a coarser mesh of k-points changes the gradient by 5%.", "By Löwdin's projections in our DFT code, Pt's d orbitals hold 9.11 electrons, and dxy + dx²−y² − (dxz + dyz)/2 − dz² is −0.06, with z along the axis of Vzz. These counts move charge from anions to cations, so they compare only between sites with like neighbours, and to about 0.03 electron. A positive imbalance makes Vzz more positive, but uneven p orbitals, which aren't counted, often outweigh it.", "The gradient at Pd1, Pd2 and Pt is what is left of large parts that cancel. In our repeats of gradients over 0.3 × 10²¹ V/m² that passed our other checks, our DFT code's and VASP's sizes differed by over a quarter at 3 of 36 sites of Pd.", "At Sr, Pd1, Pd2, Sn1, Sn2 and Sn3, a coarser mesh of k-points may change the gradient by up to a quarter, or by 0.04 × 10²¹ V/m² where it is small."]}, "run_times": {"this_property": ["Our DFT code, r²SCAN single point with electric field gradients (10 atoms, 1,620 k-points): 1.9 min on 4 vCPUs (Intel Xeon).", "Our DFT code, r²SCAN single point with electric field gradients on a coarser k-mesh as a check (10 atoms, 784 k-points): 2.1 min on 4 vCPUs (Intel Xeon).", "Our DFT code, r²SCAN single point (10 atoms, 384 k-points): 50 s on 4 vCPUs (AMD EPYC).", "Together these used 19 vCPU-minutes."]}}